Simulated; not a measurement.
{"formula": "CmZnAsO", "space_group": "P4/nmm", "property": "altermagnetism and spin splitting", "method": {"name": "r²SCAN", "program": "dft", "known_error": "Its classing of a given order agreed with a second analysis for all 137 antiferromagnets in our tests, so it is as sure as the calculated order and structure."}, "notes": ["In the calculated order, spins are opposed in all of the Cm–Cm pairs at 3.68 Å and in none at 4.00 Å. The real crystal's pattern can be another.", "The values leave out spin–orbit coupling.", "The remaining notes are on the crystal's structure and ground state.", "Nearly all the compounds of Cm from which the hull is built are copies of like elements' compounds, so a missing competing phase is likelier than usual.", "The gap in r²SCAN is typically 20 to 30% too narrow, by our tests.", "With spin–orbit coupling a gap in r²SCAN is usually too narrow, so it needn't be nearer the real one than the gap without.", "r²SCAN can choose the wrong magnetic order, or give one to a crystal that really has none."], "structure": {"origin_choice": 2, "cell": {"a": 3.996, "c": 8.968}, "sites": [["Cm", "2c", 0.25, 0.25, 0.3684], ["Zn", "2a", 0.75, 0.25, 0], ["As", "2c", 0.25, 0.25, 0.8241], ["O", "2b", 0.75, 0.25, 0.5]], "relaxed_in": "r²SCAN", "starting_structure": "a calculated one, made by putting other elements into a structure from the Materials Project or the Crystallography Open Database, with its cell estimated from like compounds, by learned potentials and a fit to DFT's volumes"}, "values": {"is_altermagnet": false, "largest_spin_moment_within_a_sphere_μB": 6.34}, "ground_state": {"method": "r²SCAN", "program": "dft", "energy_above_hull_meV_per_atom": 0, "magnetic_order": "antiferromagnetic"}, "notes_on_the_results": {"notes": ["It isn't an altermagnet, since an inversion takes one spin's atoms to the other's, which makes the two spins' bands the same at every k-point. None of the orders that were searched is one."]}}